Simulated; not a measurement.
{"formula": "Rb2PmDySe4", "space_group": "P2/m", "property": "orbital make-up of the electronic states", "method": {"name": "r²SCAN+rVV10, with Löwdin's projections of the states", "program": "our DFT code", "known_error": "In our tests on 61 crystals, our DFT code and VASP agreed within 0.05 eV on a centre and 1 point on a share nine times in ten, but another choice of orbitals often changes a share by 10 to 60% of itself, and typically moves a centre by 0.1 eV, or by 0.3 for an early metal's d and 0.7 for a metal's p."}, "notes": ["Our DFT code projects the states on free atoms' orbitals, made orthogonal by Löwdin's method, and our own script averages over energy, so counts and shares are approximate.", "A shell's centre is the mean energy of the middle 80% of its filled states, over all its element's atoms, and its marks are the means around their 10% and 90% points. Its count includes its share of the bonds, so a formally empty shell has one too.", "Energies are from the valence-band top, and states are counted down to −17 eV. A shell may have gaps between its marks, so its centre is a mean and needn't be a level. Weight in a distant band can pull a mark far out, and the centre too.", "The shares of the highest filled and the lowest empty state are means over any states that are degenerate with them. Those within 0.3 eV can differ, since a flatter band nearby can outweigh that state.", "The rest of the states lies in shells that aren't named, such as most elements' outer s, or in no orbital, as between the atoms. Most metals' empty p shells aren't projected on, so their neighbours' counts and shares take in part of that weight.", "The d shells of Pm and Dy are wide enough to take in part of the neighbours' states, so their weight in the filled states can be too high.", "These states are calculated without spin–orbit coupling, which would split Rb 4p and Se 4p.", "The remaining notes are on the crystal's structure and ground state.", "Pm and Dy are calculated as trivalent, with their 4f electrons held in the core, so those moments and levels are left out. Their PAW files are pslibrary's, regenerated with an added f projector that was set by agreement with VASP.", "The gap in r²SCAN+rVV10 is usually too narrow, but the 4f levels that are left out, above all Pr's and Tb's, can really lie inside a wide gap, and make the real one narrower still."], "values": {"filled_shells": {"Rb 4p": {"electrons_per_atom": 6.0, "centre_eV": -10.44, "lower_mark_eV": -10.9, "upper_mark_eV": -10.2}, "Pm 5d": {"electrons_per_atom": 1.8, "centre_eV": null, "lower_mark_eV": null, "upper_mark_eV": -1.1}, "Dy 5d": {"electrons_per_atom": 1.8, "centre_eV": null, "lower_mark_eV": null, "upper_mark_eV": -1.1}, "Se 4p": {"electrons_per_atom": 4.9, "centre_eV": -1.47, "lower_mark_eV": -2.5, "upper_mark_eV": -0.5}}, "shares_within_0.3_eV_of_the_valence_band_top_percent": {"Se 4p": 95, "Pm 5d": 2, "Dy 5d": 1, "the rest": 2}, "shares_within_0.3_eV_of_the_conduction_band_bottom_percent": {"Pm 5d": 43, "Dy 5d": 32, "Se 4p": 8, "the rest": 17}, "shares_of_the_highest_filled_state_percent": {"Se 4p": 99, "the rest": 1}, "shares_of_the_lowest_empty_state_percent": {"Dy 5d": 39, "Pm 5d": 37, "Se 4p": 6, "the rest": 18}}, "structure": {"cell": {"a": 7.356, "b": 4.246, "c": 8.275, "beta": 107.22}, "sites": [["Rb", "1a", 0, 0, 0], ["Rb", "1e", 0.5, 0.5, 0], ["Pm", "1f", 0, 0.5, 0.5], ["Dy", "1g", 0.5, 0, 0.5], ["Se", "2m", 0.2399, 0, 0.7011], ["Se", "2n", 0.2731, 0.5, 0.3016]], "relaxed_in": "r²SCAN+rVV10", "starting_structure": "a calculated one from the Alexandria database"}, "ground_state": {"method": "r²SCAN+rVV10", "program": "our DFT code", "energy_above_hull_meV_per_atom": 3, "magnetic_order_without_4f_moments": "none"}, "notes_on_the_results": {"notes": ["Part of Pm 5d lies far down, among the s bands, which pull its lower mark down to −10.1 eV, and can pull its centre too, which comes out at −2.46 eV, so neither is given as a value.", "Part of Dy 5d lies far down, among the s bands, which pull its lower mark down to −10.7 eV, and can pull its centre too, which comes out at −2.57 eV, so neither is given as a value.", "The highest energy at which Rb 4p holds most of the states is −9.98 eV, and the next band begins 6.75 eV above that."]}, "run_times": {"this_property": ["Our DFT code, r²SCAN+rVV10 single point with density of states (8 atoms, 96 k-points, 728-point k-mesh for the density of states): 25 s on 16 vCPUs (Intel Xeon)."]}}